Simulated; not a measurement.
{"formula": "Li6NiCo(CO3)2(PO4)2", "space_group": "Pm", "property": "magnetic ground state among collinear orders", "method": {"name": "r²SCAN+U (U = 2.4 eV on Ni and 2.3 eV on Co)", "program": "dft", "known_error": "On oxides and halides with a U in our tests, it told rightly whether a magnet has a net moment or is an antiferromagnet in 158 of 184, missed measured ordered moments by 0.3 μB on average, and gave an order to 10 of 11 that really have none. Its competing phases and elements may have used any of our builds. Put on one zero, their energies agreed within 0.13 meV per atom in nine of ten, but about one magnetic run in fifty ended in another state."}, "notes": ["The moments are spins alone, and a site's is that within a sphere whose radius is about 0.4 of its atom's shortest bond.", "A label such as O2 counts that element's sites, in the structure's order.", "In our tests on oxides, the gap in r²SCAN with a U missed measured ones by 0.5 eV on average, and was about as often too wide as too narrow."], "caution": "Some of these results are doubtful; see the notes after them.", "values": {"magnetic_order": "antiferromagnetic", "kind_of_order_is_decided_in_this_method": true, "net_moment_μB_per_formula_unit": 0.0, "site_moments_μB": {"Ni": [1.7, -1.7], "Co": [2.59, -2.59], "O2": [0.03, -0.03], "O4": [0.03, -0.03], "O5": [0.03, -0.03]}, "list_of_orders": [{"order": "the ground state's order (spins opposed in half of the Co–Ni pairs at 4.86 Å, none of the Ni–Ni pairs at 4.91 Å and half of the Co–Ni pairs at 6.53 Å)", "energy_meV_per_magnetic_atom": -3.9}, {"order": "spins opposed in half of the Co–Ni pairs at 4.86 Å, all of the Ni–Ni pairs at 4.91 Å and half of the Co–Ni pairs at 6.53 Å", "energy_meV_per_magnetic_atom": -3.9}, {"order": "Co opposed to Ni (spins opposed in all of the Co–Ni pairs at 4.86 Å, none of the Ni–Ni pairs at 4.91 Å and all of the Co–Ni pairs at 6.53 Å)", "energy_meV_per_magnetic_atom": -0.5}, {"order": "parallel spins", "energy_meV_per_magnetic_atom": 0}]}, "structure": {"cell": {"a": 4.912, "b": 6.348, "c": 8.355, "beta": 96}, "sites": [["Li", "1a", 0, 0, 0], ["Li", "1b", 0.4093, 0.5, 0.2077], ["Li", "2c", 0.4712, 0.2362, 0.8306], ["Li", "2c", 0.9408, 0.2658, 0.3776], ["Ni", "1a", 0.4152, 0, 0.4348], ["Co", "1b", 0.9912, 0.5, 0.7719], ["C", "1a", 0.5272, 0, 0.1457], ["C", "1b", 0.8804, 0.5, 0.0645], ["P", "1a", 0.9387, 0, 0.6914], ["P", "1b", 0.4759, 0.5, 0.5138], ["O", "1a", 0.0459, 0, 0.5268], ["O", "1a", 0.2761, 0, 0.1746], ["O", "1a", 0.5972, 0, 0.0019], ["O", "1a", 0.6215, 0, 0.667], ["O", "1a", 0.7108, 0, 0.2689], ["O", "1b", 0.1309, 0.5, 0.0356], ["O", "1b", 0.372, 0.5, 0.6793], ["O", "1b", 0.6955, 0.5, 0.9418], ["O", "1b", 0.7932, 0.5, 0.536], ["O", "1b", 0.8108, 0.5, 0.2082], ["O", "2c", 0.0431, 0.1875, 0.7988], ["O", "2c", 0.3692, 0.3117, 0.4081]], "relaxed_in": "r²SCAN+U (U = 2.4 eV on Ni and 2.3 eV on Co)", "starting_structure": "a calculated one from the Materials Project"}, "ground_state": {"method": "r²SCAN+U", "program": "dft", "energy_above_hull_meV_per_atom": 52}, "notes_on_the_results": {"notes": ["By their coarse meshes of k-points, the list's energies can be several meV off.", "Spins are opposed in half of the Co–Ni pairs at 4.86 Å and in none of the Co–Co pairs at 4.91 Å.", "This is the lowest state found from 11 collinear starts. The list's distances and energies, per Ni or Co atom, are from rougher runs with fewer k-points, on the structure relaxed from parallel spins. With the full k-points, and relaxed only where that promised a gain, this state lies 3.9 meV per Ni or Co atom below parallel spins. Relaxing this order promised next to no gain, so its structure is the one to which the parallel start relaxed. The list leaves out further states, from −0.5 up.", "The electrons with a U may settle in several states, and this is the lowest that a search found in this cell. A run that starts from free atoms' orbitals, with high parallel spins, ends instead in another insulating state. That lies 3 meV per atom above the lowest state that a search of the orbitals finds, with both on a starting guess that a learned potential had relaxed and DFT hadn't."]}}